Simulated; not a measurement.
{"formula": "(NH4)2Mo4O13", "space_group": "P-1", "property": "Bader charges", "method": {"name": "r²SCAN+rVV10, with Bader's analysis of the density", "program": "our DFT code", "known_error": "In our tests on over 100 crystals, our DFT code's and VASP's mean charges of an element differed by 0.01 e in the median, and by about 0.3 e at most, in perchlorates, where our DFT code's match a calculation with all the electrons."}, "notes": ["Sites are numbered by element in the order of the structure's list, and are given only where an element's atoms differ by 0.05 e or more.", "A Bader charge is not an oxidation state: in a salt it's usually smaller, and in an alloy it also counts how the atoms share the space.", "Our own script averages the atoms' charges, and gives any maximum of the density on a bond between two like atoms of a non-metal or metalloid to those atoms.", "The remaining notes are on the crystal's structure and ground state.", "In a wide-gap oxide of Ti, V, Nb, Ta, Mo or W, the gap in r²SCAN+rVV10 is typically 0 to 15% below the measured edge of absorption, by our tests."], "values": {"mean_charges_e": {"N": -1.16, "H": 0.51, "Mo": 2.77, "O": -0.99}, "charges_of_unlike_sites_e": {"O1": -0.91, "O2": -0.9, "O3": -0.93, "O4": -0.92, "O5": -0.8, "O6": -1.12, "O7": -0.93, "O8": -1.15, "O9": -1.2, "O10": -1.17, "O11": -0.82, "O12": -0.88, "O13": -1.08}, "mean_basin_volumes_Å3": {"N": 15.1, "H": 2.6, "Mo": 9.4, "O": 15.4}}, "structure": {"cell": {"a": 8.222, "b": 8.239, "c": 10.104, "alpha": 104.18, "beta": 105.66, "gamma": 109.33}, "sites": [["N", "2i", 0.1268, 0.0743, 0.3178], ["N", "2i", 0.1825, 0.6439, 0.4206], ["H", "2i", 0.0522, 0.1392, 0.2723], ["H", "2i", 0.1125, 0.0756, 0.4152], ["H", "2i", 0.0797, 0.9409, 0.2475], ["H", "2i", 0.0861, 0.6116, 0.3182], ["H", "2i", 0.1485, 0.5327, 0.4531], ["H", "2i", 0.1824, 0.7557, 0.4934], ["H", "2i", 0.265, 0.146, 0.3361], ["H", "2i", 0.3125, 0.675, 0.4155], ["Mo", "2i", 0.2716, 0.4587, 0.9633], ["Mo", "2i", 0.2732, 0.854, 0.9504], ["Mo", "2i", 0.4188, 0.5071, 0.7047], ["Mo", "2i", 0.4404, 0.1181, 0.7236], ["O", "2i", 0.044, 0.3356, 0.8422], ["O", "2i", 0.0761, 0.7301, 0.7912], ["O", "2i", 0.1922, 0.3853, 0.5758], ["O", "2i", 0.2084, 0.9875, 0.6093], ["O", "2i", 0.2126, 0.9961, 0.0578], ["O", "2i", 0.2795, 0.6962, 0.07], ["O", "2i", 0.2928, 0.3801, 0.1088], ["O", "2i", 0.3738, 0.6422, 0.8589], ["O", "2i", 0.3978, 0.3494, 0.8662], ["O", "2i", 0.4294, 0.0192, 0.8825], ["O", "2i", 0.4434, 0.9891, 0.3497], ["O", "2i", 0.4774, 0.3382, 0.3651], ["O", "2i", 0.4968, 0.6854, 0.3462]], "relaxed_in": "r²SCAN+rVV10", "starting_structure": "a measured one from the Crystallography Open Database"}, "ground_state": {"method": "r²SCAN+rVV10", "program": "our DFT code", "energy_above_hull_meV_per_atom": 0, "magnetic_order": "none"}, "run_times": {"this_property": ["Our DFT code, r²SCAN+rVV10 single point with Bader charges (54 atoms, 80 k-points): 65 s on 16 vCPUs (AMD EPYC)."]}}